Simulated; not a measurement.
{"formula": "ZrSiS", "space_group": "P4/nmm", "property": "the optical frequencies, with the atoms that move in each", "method": {"name": "lattice dynamics at Γ, starting from the crystal as relaxed in BEEF-vdW", "program": "VASP 6.6.1", "run_in": "BEEF-vdW", "as_run": ["VASP calculated the vibrations at Γ from displacements in BEEF-vdW, for the relaxed crystal."], "in_general": "The harmonic frequencies at the zone centre of the primitive cell are calculated in the ground state's own method and magnetic order, for a metal or an insulator. They leave out the longitudinal shift, anharmonicity and the rest of the zone, so they can't show that a crystal is stable. Against 15 or more crystals' measurements, r²SCAN's and HSE06's highest frequency was typically 2 or 3% off, more if soft. Our DFT code gives the force constants, or VASP the forces on displaced atoms, from which our own scripts take them. The scripts impose the crystal's symmetry and the acoustic sum rule, and find the modes."}, "notes": ["VASP calculated the vibrations at Γ from displacements in BEEF-vdW, for the relaxed crystal."], "values": {"lowest_optical_vibration_at_Γ_in_cm⁻¹": 130, "highest_vibration_at_Γ_without_the_longitudinal_shift_in_cm⁻¹": 340}, "structure": {"origin_choice": 2, "cell": {"a": 3.553, "c": 8.181}, "sites": [["Zr", "2c", 0.25, 0.25, 0.2672], ["Si", "2a", 0.75, 0.25, 0], ["S", "2c", 0.25, 0.25, 0.6235]], "relaxed_in": "BEEF-vdW", "starting_structure": "a measured one from the Crystallography Open Database"}, "notes_on_the_results": {"notes": ["Optical vibrations at Γ in cm⁻¹, each with the element that has the largest share of its kinetic energy: 130 (×2, 84% Zr), 188 (78% Zr), 193 (×2, 77% Si), 255 (79% S), 275 (×2, 62% S), 291 (78% S), 305 (100% Si), 308 (×2, 75% S), 339 (×2, 85% Si), 340 (77% Si).", "Each element's frequency in cm⁻¹, if one of its atoms moved in every primitive cell, all in step, with the other atoms held, as a root mean square over sites and directions: Zr 183, Si 280 and S 259. That leaves out the forces between an atom and its own copies, the nearest 3.6 Å away, so an atom that moved alone could be far faster. The root mean square of all the frequencies at Γ, with the three acoustic ones as zero, is 244 cm⁻¹."]}, "run_times": {"this_calculation": ["VASP, BEEF-vdW forces in one displaced cell for Γ phonons, 12 runs (6 atoms, 784 k-points): 63 s to 4.0 min each on 16 vCPUs, summing to 31 min."]}}